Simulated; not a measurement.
{"material": "amorphous SiO₂/largely crystalline HfO₂ with an oxide layer of 50% Sn and 50% Te", "family": "dipole layers between amorphous silica and largely crystalline hafnia", "design": {"dopant": "Sn", "codopant": "Te", "share": 50}, "added_cations_1e14_per_cm2": {"Sn": 3.63, "Te": 3.63}, "method": "Learned potentials made this structure. NEP89 quenched the two films, and PET-MAD relaxed them, and then, with every mass set to 25 u, melted the middle of the stack at 5000 K, held it at 3200 K for 4.5 ps, cooled it to 1400 K in 9 ps and then to 100 K, and relaxed it. r²SCAN at 500 eV (PAW, Γ point, dipole correction) then relaxed it for up to 12 steps, towards 0.12 eV/Å. Atoms tagged 0 stayed where the potentials put them, and those tagged 2 moved as one body. The undoped stacks' and crystalline oxides' values were calculated beforehand in the DFT code, with the same PAW files. A threshold shift is the vacuum step of a blank, which is the same stack with a layer of HfO₂, less this stack's.", "check_against_measurements": "This method missed its check: for six elements, differences between mean shifts were 0.32 V off, where 0.25 was allowed and predicting no change gives 0.44. That supports a large change's direction, and not its size. The other quantities are unchecked. No measured shift was compared for Sn. No measured shift was compared for Te.", "limits": "There is no silicon channel, gate metal or fixed charge, and the layer was put at the interface by hand. The potentials have no explicit long-range electrostatics. PET-MAD's energies favour large dipoles more than r²SCAN's do, so it probably exaggerates differences between layers. The slab's free faces can set its gap. The melt's height is fixed by an assumed volume for each oxide, which the added thickness mostly repeats.", "note": "This is one small glass. Its step scatters from glass to glass by 0.6 to 1.2 V, depending on the layer, so only the mean of many is a prediction. A state's shares are as the DFT code divides it among the atoms, and another division would give other shares.", "zero_of_the_shifts": "The blank only adds HfO₂ to HfO₂, which should shift nothing, yet its vacuum step lies 0.26 ± 0.05 V from that of the stack with no layer, for an unknown cause. So the zero of these shifts is unsure by about that much, and those from the blank were mostly more negative than the measured ones.", "threshold_shift_of_all_cells_V": {"mean": -0.39, "standard_error": 0.078, "cells": 126, "mean_from_the_stack_with_no_layer": -0.134}, "r2SCAN": {"vacuum_step_hafnia_less_silica_eV": -1.09, "slab_gap_eV": 3.111, "highest_filled_state_shares": {"Si": 0.0, "O": 0.95, "Hf": 0.05, "Te": 0.0, "Sn": 0.0}, "lowest_empty_state_shares": {"Si": 0.02, "O": 0.48, "Hf": 0.05, "Te": 0.35, "Sn": 0.1}, "threshold_shift_V": 0.469, "largest_force_left_eV_per_angstrom": 0.093, "dopants": {"Sn": {"effective_coordination_number": 4.94, "oxygen_bond_angstrom": 2.014, "share_of_its_oxygens_on_Si": 0.47, "share_of_its_oxygens_on_Hf": 0.53}, "Te": {"effective_coordination_number": 2.94, "oxygen_bond_angstrom": 1.892, "share_of_its_oxygens_on_Si": 0.36, "share_of_its_oxygens_on_Hf": 0.27}}, "Si_O_Si_bridges": 41, "oxygens_on_one_Si": 15, "O_O_bonds": 0}, "structure_from_the_learned_potentials": {"cell_angstrom": [10.5, 10.5, 30.0], "elements": "Si O O Si Si O O O O Si O O O Si O Si O Si O O O O Si O Si Si Si Si O O Si O O O Si Si Si Si O O O O Si O O O Si O O O O O O O O Si O O O O O O O O O Si O Si O Si O Si O O O Hf O O Hf O Hf Hf Hf O O Hf Hf O Hf O O O Hf O Hf O O O O O Hf Hf O O Hf O Hf O O O O O O Hf Hf O O Hf O O O O O Hf O Hf O O O Hf O Hf O O O Hf Hf O O Hf O O O O Te O O O O O O Sn O O Sn Sn O Te Te O O Sn O O O Te O O", "tags": "011110101110101011011100011100110011010010000101001111111101111000100001212211212121211222211211112122212211112111122122121122222212211212112121111111111111111111111111", "positions_angstrom": [[6.169, 8.598, 8.634], [2.908, 1.724, 11.952], [9.888, 3.162, 9.85], [1.926, 2.549, 12.947], [6.313, 4.417, 15.485], [3.147, 6.063, 6.875], [1.702, 7.234, 11.652], [7.966, 6.501, 6.132], [5.622, 8.074, 10.092], [8.567, 6.012, 16.499], [7.658, 5.357, 15.309], [3.481, 0.656, 8.295], [5.201, 4.9, 14.389], [1.668, 5.991, 7.565], [0.62, 5.731, 18.982], [1.436, 3.488, 6.266], [6.302, 8.681, 12.623], [3.248, 8.815, 15.077], [7.749, 8.847, 8.825], [3.772, 6.016, 12.66], [4.99, 1.423, 10.301], [7.772, 1.475, 12.231], [9.06, 3.06, 6.612], [9.16, 4.525, 7.256], [2.323, 1.757, 8.482], [10.343, 4.075, 11.121], [5.067, 4.964, 12.696], [0.893, 6.923, 10.33], [2.502, 4.258, 5.253], [5.231, 5.897, 5.475], [8.797, 7.835, 9.576], [1.088, 3.617, 12.018], [0.892, 1.212, 9.004], [1.892, 6.64, 9.045], [6.432, 7.543, 11.44], [6.292, 1.304, 15.759], [6.396, 6.218, 6.619], [6.156, 9.137, 14.206], [6.425, 4.864, 7.556], [9.197, 1.808, 7.645], [6.828, 2.821, 15.37], [5.918, 7.503, 7.474], [6.14, 3.351, 6.979], [2.119, 2.193, 6.93], [5.834, 2.175, 8.049], [2.925, 2.842, 9.544], [3.899, 4.96, 5.902], [6.13, 0.274, 14.469], [10.445, 3.09, 5.671], [4.702, 3.563, 6.23], [2.14, 5.401, 16.906], [0.138, 1.101, 11.861], [0.049, 5.559, 10.571], [0.984, 1.922, 14.158], [6.09, 6.046, 11.907], [3.85, 2.508, 10.868], [4.455, 3.866, 11.484], [8.867, 0.661, 9.873], [7.493, 2.953, 6.097], [2.597, 8.34, 13.674], [6.457, 3.739, 12.843], [10.323, 8.185, 10.1], [7.4, 0.589, 16.776], [9.209, 6.753, 8.463], [0.376, 6.528, 6.644], [5.028, 0.92, 8.713], [7.662, 6.98, 17.454], [9.854, 1.72, 9.127], [5.696, 10.062, 8.213], [9.309, 6.097, 7.014], [1.32, 4.409, 7.626], [2.463, 6.84, 13.044], [7.31, 10.085, 22.93], [1.646, 6.051, 14.174], [2.056, 2.35, 24.695], [5.56, 3.721, 23.22], [4.902, 1.62, 16.487], [5.577, 8.68, 21.086], [3.812, 6.305, 24.323], [9.145, 8.643, 21.151], [2.06, 3.72, 23.222], [5.229, 9.754, 19.227], [9.059, 8.971, 23.222], [2.961, 3.384, 13.897], [5.562, 5.16, 24.746], [7.192, 2.372, 20.609], [0.387, 7.25, 20.642], [7.308, 7.559, 22.738], [0.312, 6.306, 24.323], [0.307, 7.558, 22.738], [9.06, 7.601, 24.696], [5.372, 9.309, 17.34], [1.879, 9.864, 19.471], [5.562, 10.41, 24.745], [2.153, 4.22, 18.636], [2.209, 0.894, 20.882], [8.97, 6.22, 20.389], [9.156, 3.253, 21.079], [2.057, 7.6, 24.698], [9.028, 4.781, 17.42], [2.059, 8.97, 23.224], [7.312, 6.306, 24.322], [3.804, 7.558, 22.739], [5.566, 1.017, 20.288], [0.31, 1.057, 24.32], [0.31, 10.084, 22.932], [0.5, 2.058, 20.674], [5.841, 6.292, 20.141], [2.087, 3.423, 20.894], [0.943, 0.298, 16.855], [0.306, 2.308, 22.736], [3.938, 3.178, 18.917], [9.647, 2.232, 16.461], [9.303, 4.561, 19.304], [7.448, 7.684, 20.574], [9.06, 10.409, 24.746], [3.803, 2.308, 22.736], [5.419, 4.677, 18.924], [0.312, 4.835, 22.933], [2.06, 10.409, 24.746], [2.066, 6.32, 21.105], [5.557, 2.351, 24.691], [1.726, 8.85, 21.15], [3.87, 7.034, 20.638], [2.063, 5.158, 24.747], [3.81, 1.057, 24.321], [9.057, 2.351, 24.692], [3.81, 4.834, 22.932], [5.558, 7.601, 24.694], [9.06, 3.722, 23.22], [7.298, 3.932, 19.337], [7.311, 1.058, 24.319], [3.809, 10.084, 22.932], [8.232, 1.352, 19.348], [3.59, 5.642, 19.132], [5.559, 8.972, 23.221], [3.841, 2.1, 20.602], [7.305, 2.31, 22.735], [5.421, 3.498, 21.073], [9.329, 0.864, 17.812], [9.061, 5.16, 24.746], [8.989, 4.021, 12.055], [7.311, 4.837, 22.93], [0.753, 8.265, 18.801], [0.12, 9.642, 15.501], [9.945, 6.865, 16.12], [3.382, 0.51, 18.59], [2.428, 8.19, 16.366], [9.346, 9.441, 17.012], [0.336, 3.162, 18.994], [0.176, 0.502, 19.396], [1.903, 4.385, 15.211], [5.696, 4.666, 16.983], [3.592, 8.556, 19.39], [7.274, 8.88, 16.999], [3.016, 1.154, 16.681], [2.969, 10.417, 15.147], [9.135, 0.133, 11.735], [7.387, 3.166, 11.388], [4.814, 8.481, 14.846], [8.0, 7.428, 10.932], [1.055, 7.005, 17.281], [2.237, 2.983, 16.817], [10.437, 4.221, 14.953], [9.498, 0.233, 14.493], [9.65, 2.543, 14.61], [7.214, 9.062, 19.109], [7.412, 8.554, 15.035]]}, "structure_after_r2SCAN": {"cell_angstrom": [10.5, 10.5, 30.0], "elements": "Si O O Si Si O O O O Si O O O Si O Si O Si O O O O Si O Si Si Si Si O O Si O O O Si Si Si Si O O O O Si O O O Si O O O O O O O O Si O O O O O O O O O Si O Si O Si O Si O O O Hf O O Hf O Hf Hf Hf O O Hf Hf O Hf O O O Hf O Hf O O O O O Hf Hf O O Hf O Hf O O O O O O Hf Hf O O Hf O O O O O Hf O Hf O O O Hf O Hf O O O Hf Hf O O Hf O O O O Te O O O O O O Sn O O Sn Sn O Te Te O O Sn O O O Te O O", "tags": "011110101110101011011100011100110011010010000101001111111101111000100001212211212121211222211211112122212211112111122122121122222212211212112121111111111111111111111111", "positions_angstrom": [[6.169, 8.598, 8.634], [2.876, 1.711, 11.901], [9.871, 3.174, 9.827], [1.865, 2.519, 12.884], [6.291, 4.421, 15.392], [3.147, 6.063, 6.875], [1.697, 7.236, 11.614], [7.966, 6.501, 6.132], [5.614, 8.048, 10.067], [8.522, 6.036, 16.364], [7.632, 5.36, 15.169], [3.481, 0.656, 8.295], [5.158, 4.886, 14.31], [1.668, 5.991, 7.565], [0.559, 5.739, 18.835], [1.436, 3.488, 6.266], [6.258, 8.685, 12.552], [3.228, 8.845, 15.0], [7.749, 8.847, 8.825], [3.8, 6.059, 12.572], [4.988, 1.43, 10.298], [7.856, 1.514, 12.243], [9.06, 3.06, 6.612], [9.16, 4.525, 7.256], [2.323, 1.757, 8.482], [10.312, 4.11, 11.085], [5.057, 4.964, 12.624], [0.881, 6.942, 10.303], [2.502, 4.258, 5.253], [5.231, 5.897, 5.475], [8.798, 7.841, 9.569], [1.044, 3.619, 11.978], [0.892, 1.212, 9.004], [1.892, 6.64, 9.045], [6.431, 7.528, 11.407], [6.257, 1.324, 15.655], [6.396, 6.218, 6.619], [6.118, 9.162, 14.12], [6.425, 4.864, 7.556], [9.197, 1.808, 7.645], [6.813, 2.835, 15.27], [5.918, 7.503, 7.474], [6.14, 3.351, 6.979], [2.119, 2.193, 6.93], [5.834, 2.175, 8.049], [2.93, 2.856, 9.517], [3.899, 4.96, 5.902], [6.077, 0.297, 14.365], [10.445, 3.09, 5.671], [4.702, 3.563, 6.23], [2.136, 5.427, 16.82], [0.223, 1.07, 11.823], [0.02, 5.589, 10.54], [0.924, 1.953, 14.13], [6.121, 6.015, 11.853], [3.834, 2.508, 10.847], [4.42, 3.88, 11.436], [8.892, 0.669, 9.912], [7.493, 2.953, 6.097], [2.599, 8.376, 13.588], [6.415, 3.7, 12.767], [10.322, 8.209, 10.074], [7.37, 0.613, 16.662], [9.209, 6.753, 8.463], [0.376, 6.528, 6.644], [5.028, 0.92, 8.713], [7.609, 7.0, 17.307], [9.854, 1.72, 9.127], [5.696, 10.062, 8.213], [9.309, 6.097, 7.014], [1.32, 4.409, 7.626], [2.493, 6.869, 12.979], [7.263, 10.049, 22.8], [1.696, 6.075, 14.117], [2.01, 2.313, 24.566], [5.514, 3.685, 23.09], [4.865, 1.674, 16.367], [5.531, 8.659, 20.959], [3.765, 6.268, 24.193], [9.098, 8.619, 21.021], [2.013, 3.683, 23.093], [5.186, 9.742, 19.113], [9.013, 8.935, 23.093], [2.927, 3.355, 13.814], [5.516, 5.123, 24.616], [7.152, 2.342, 20.484], [0.341, 7.235, 20.508], [7.262, 7.523, 22.609], [0.265, 6.27, 24.193], [0.26, 7.522, 22.608], [9.013, 7.564, 24.566], [5.343, 9.367, 17.216], [1.845, 9.845, 19.342], [5.515, 10.373, 24.616], [2.107, 4.229, 18.546], [2.173, 0.877, 20.748], [8.914, 6.201, 20.25], [9.11, 3.233, 20.953], [2.01, 7.563, 24.568], [8.957, 4.808, 17.298], [2.012, 8.934, 23.094], [7.265, 6.27, 24.192], [3.758, 7.522, 22.61], [5.517, 1.001, 20.162], [0.263, 1.02, 24.191], [0.263, 10.048, 22.802], [0.456, 2.042, 20.548], [5.804, 6.267, 20.033], [2.042, 3.402, 20.77], [0.886, 0.322, 16.696], [0.259, 2.271, 22.606], [3.888, 3.168, 18.798], [9.601, 2.292, 16.411], [9.246, 4.545, 19.169], [7.405, 7.661, 20.452], [9.013, 10.373, 24.616], [3.757, 2.271, 22.607], [5.378, 4.652, 18.825], [0.265, 4.799, 22.803], [2.014, 10.372, 24.617], [2.013, 6.294, 20.951], [5.511, 2.315, 24.562], [1.682, 8.828, 21.017], [3.825, 7.02, 20.514], [2.016, 5.122, 24.618], [3.764, 1.021, 24.191], [9.01, 2.315, 24.562], [3.764, 4.798, 22.803], [5.511, 7.564, 24.564], [9.014, 3.685, 23.09], [7.256, 3.876, 19.199], [7.264, 1.021, 24.189], [3.763, 10.047, 22.803], [8.21, 1.294, 19.264], [3.56, 5.633, 19.024], [5.513, 8.935, 23.092], [3.795, 2.086, 20.479], [7.259, 2.274, 22.606], [5.378, 3.478, 20.943], [9.299, 0.869, 17.708], [9.014, 5.123, 24.616], [8.948, 4.07, 12.003], [7.264, 4.8, 22.8], [0.705, 8.268, 18.663], [0.06, 9.675, 15.369], [9.9, 6.885, 15.988], [3.339, 0.495, 18.456], [2.376, 8.229, 16.271], [9.313, 9.458, 16.877], [0.289, 3.16, 18.877], [0.157, 0.495, 19.258], [1.932, 4.401, 15.126], [5.688, 4.674, 16.886], [3.557, 8.538, 19.26], [7.237, 8.904, 16.881], [2.988, 1.18, 16.569], [2.95, 10.447, 15.042], [9.187, 0.157, 11.772], [7.399, 3.152, 11.353], [4.793, 8.49, 14.784], [8.007, 7.437, 10.925], [1.009, 7.01, 17.144], [2.202, 2.999, 16.728], [10.459, 4.285, 14.913], [9.435, 0.29, 14.394], [9.626, 2.645, 14.587], [7.163, 9.038, 18.986], [7.398, 8.596, 14.921]]}, "run_times": ["melt and quench of 2 cells with the learned potential PET-MAD, 64 runs (168 atoms): 2,907 to 5,144 s each on 4 vCPUs (AMD EPYC).", "r²SCAN relaxation, 128 runs (168 atoms): 144 to 926 s each on 16 vCPUs (AMD EPYC, Intel Xeon).", "HSE06 single point, 4 runs (168 atoms): 432 to 620 s each on 16 vCPUs (AMD EPYC)."]}